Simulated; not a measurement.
{"formula": "W3Mo", "space_group": "Immm", "property": "phonon-limited electrical resistivity", "method": {"name": "Harmonic phonons and their coupling to the electrons by linear response in r²SCAN, without spin–orbit coupling, and then the Boltzmann equation, whose result our own script scales to the converged plasma energy", "program": "dft", "known_error": "In our tests it gave 0.35 to 1.6 times the measured resistivities of 37 compounds, and typically 0.85 times."}, "notes": ["W and Mo are ordered here on sites with like surroundings, over which a real sample may mix them at random. The resistivity is the ordered model's. Scattering by disorder is left out, and can far outweigh the phonons', so the disordered alloy's may be many times higher.", "The mesh of phonons stands for a supercell 13 Å wide. The electrons' smearing of 0.4 eV, with which the phonons were calculated, can hide a weak charge-density wave. For the sums over the Fermi surface, the phonons and their coupling were interpolated onto a much denser mesh.", "The resistivity that is given without an axis is the inverse of the conductivity's mean over directions, the mean free path is a mean too, and the plasma energy a root mean square.", "Spin–orbit coupling is left out, which may matter with W.", "In our tests on 20 superconductors, λ in r²SCAN was typically 1.5 times the value inferred from experiment."], "caution": "Some of these results are doubtful; see the notes after them.", "structure": {"cell": {"a": 3.164, "b": 4.476, "c": 8.95}, "sites": [["W", "2a", 0, 0, 0], ["W", "4j", 0.5, 0, 0.2501], ["Mo", "2c", 0.5, 0.5, 0]], "relaxed_in": "r²SCAN", "starting_structure": "a calculated one from the Alexandria database"}, "values": {"resistivity_300K_microohm_cm": 5.4, "resistivity_by_axis_300K_microohm_cm": {"a": 5.5, "b": 5.4, "c": 5.4}, "resistivity_rise_300K_percent_per_K": 0.37, "resistivity_77K_microohm_cm": 0.67, "resistivity_of_8nm_wire_along_best_of_three_axes_300K_microohm_cm": 16, "current_weighted_mean_free_path_300K_nm": 17, "drude_lifetime_300K_fs": 16, "electronic_thermal_conductivity_by_wiedemann_franz_300K_W_per_m_K": 140, "plasma_energy_eV": 7.5, "plasma_energy_by_axis_eV": {"a": 7.5, "b": 7.5, "c": 7.6}, "root_mean_square_fermi_speed_1e6_m_per_s": 0.91, "states_of_both_spins_at_fermi_level_per_eV_per_atom": 0.42, "electron_phonon_coupling_lambda": 0.29, "transport_electron_phonon_coupling": 0.28, "phonon_energy_below_which_half_of_the_transport_coupling_lies_meV": 21, "phonon_energy_below_which_half_of_the_resistivity_at_77K_lies_meV": 19}, "ground_state": {"method": "r²SCAN", "program": "dft", "energy_above_hull_meV_per_atom": 2, "magnetic_order": "none"}, "notes_on_the_results": {"notes": ["In μΩ cm, the resistivity is 1207 times the transport coupling, λ_tr, over the square of the plasma energy in eV, times 0.94 for how fully 300 K excites the phonons, and times 0.95 for the rest: the current favours the states that scatter least, and the bands change within kT of the Fermi level. The rise with temperature and the value at 77 K are by Ziman's formula, which at 77 K lay 10 to 80% above the full Boltzmann equation in our tests.", "The wire is a square one along b, the best of three directions at right angles, whose walls scatter every electron diffusely. Wires in other directions may differ: in our two tests on cubic metals, they gave up to 7% more in NiAl, and about twice as much in ReO₃.", "The mean free path isn't scaled to the converged plasma energy, and its convergence with the mesh for the Fermi surface wasn't checked. With an eighth of the points on the mesh for the Fermi surface, the resistivity comes out within 1%, and the wire's differs by under 1%. The full mesh's density of states is within 3% of the converged one. The phonons' own mesh wasn't refined. At q = (0, 0.5, 0.5) and q = (0.5, 0, 0.5) in the reciprocal axes of the cell that is given, where a distortion would double the primitive cell, the phonons are merely interpolated, so an instability there could be missed."]}, "run_times": {"this_property": ["r²SCAN single point (4 atoms, 135 k-points): 3 s on 4 vCPUs (AMD EPYC).", "r²SCAN relaxation (4 atoms, 648 k-points, 4 steps): 7 s on 4 vCPUs (AMD EPYC).", "r²SCAN relaxation (4 atoms, 3,456 k-points, 6 steps): 13 s on 16 vCPUs (AMD EPYC).", "r²SCAN DFPT electron–phonon coupling with its ground state, Boltzmann resistivity and Eliashberg equations (4 atoms, 864 k-points, 32-point q-mesh, 16,384-point fine k- and q-mesh): 22 min on 60 vCPUs (Intel Xeon).", "Together these used 22 vCPU-hours."]}}